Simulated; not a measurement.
{"formula": "CaSc3Pt4", "space_group": "P4/mmm", "property": "relaxed structure and formation energy", "method": {"name": "r²SCAN", "program": "our DFT code", "known_error": "On alloys and other crystals with few anions or none in our tests, it missed measured formation enthalpies by 0.05 eV per atom and volumes by 1.5% on average. Its competing phases and elements may have used any of our builds. Put on one zero, their energies agreed within 0.13 meV per atom in nine of ten, but about one magnetic run in fifty ended in another state."}, "notes": ["A learned potential took the relaxation's first steps, and DFT finished it. No distortion of lower symmetry was looked for, except any that an order of spins or orbitals brings, so the crystal may be unstable against one.", "The values with spin–orbit coupling rest on a further run, with no atom moved. All the others leave it out. In our tests on six compounds, our DFT code and VASP differed by 0.01 eV per atom on average in the coupling's effect on the formation energy.", "The hull is built from a list of measured and predicted phases of these elements, in the same method. Most of those were relaxed by a learned potential and then loosely by DFT, which in a few left the potential's cell as it was.", "In our tests the cohesive energies of 22 transition metals missed by 0.4 eV per atom on average, and a compound carries its elements' errors in proportion.", "The states at the Fermi level are averaged over about 0.1 eV.", "A label such as Sc1 counts that element's sites, in the structure's order.", "The formation energy is relative to fcc Ca, hcp Sc (ferromagnetic in r²SCAN, unlike the real metal; the moments lower that metal by about 40 meV per Sc atom) and fcc Pt."], "values": {"formation_energy_eV_per_atom": -1.195, "energy_above_hull_meV_per_atom": 47, "cohesive_energy_eV_per_atom": 5.81, "band_gap_eV": 0.0, "states_at_fermi_level_per_eV_per_atom": 0.48, "unenhanced_sommerfeld_coefficient_mJ_per_K2_per_mol_of_atoms": 1.14, "density_g_per_cm3": 10.8, "volume_Å3_per_atom": 18.36, "magnetic_order": "none", "formation_energy_with_spin_orbit_eV_per_atom": -1.16, "band_gap_with_spin_orbit_eV": 0.0, "states_at_fermi_level_with_spin_orbit_per_eV_per_atom": 0.51, "dimensions_of_bonding": 3, "is_polar": false, "nearest_neighbours_Å": {"Sc–Pt": 2.81, "Ca–Pt": 2.95}, "neighbours": {"Ca": "8 Pt at 2.95 Å and 6 Sc (4 at 3.31 and 2 at 3.34 Å)", "Sc1": "8 Pt at 2.81 Å, 4 Sc at 3.31 Å and 2 Ca at 3.34 Å", "Sc2": "8 Pt at 2.95 Å, 4 Ca at 3.31 Å and 2 Sc at 3.34 Å", "Sc3": "8 Pt at 2.81 Å and 6 Sc (4 at 3.31 and 2 at 3.34 Å)", "Pt": "6 Sc (4 at 2.81 and 2 at 2.95 Å), 2 Ca at 2.95 Å and 5 Pt (1 at 3.11 and 4 at 3.31 Å)"}, "lowest_mixture_of_other_formulas": [{"formula": "CaSc2Pt3", "space_group": "P4/mmm", "share_of_atoms": 0.75, "formation_energy_eV_per_atom": -1.217, "structure_is_from": "Alexandria"}, {"formula": "ScPt", "space_group": "Cmcm", "share_of_atoms": 0.25, "formation_energy_eV_per_atom": -1.32, "structure_is_from": "OQMD"}], "energy_above_that_mixture_meV_per_atom": 47}, "structure": {"cell": {"a": 4.687, "c": 6.686}, "sites": [["Ca", "1a", 0, 0, 0], ["Sc", "1b", 0, 0, 0.5], ["Sc", "1c", 0.5, 0.5, 0], ["Sc", "1d", 0.5, 0.5, 0.5], ["Pt", "4i", 0, 0.5, 0.2671]], "relaxed_in": "r²SCAN", "before_relaxation": {"source": "a calculated one from the Alexandria database", "space_group": "P4/mmm", "cell": {"a": 4.743, "c": 6.634}, "sites": [["Ca", "1a", 0, 0, 0], ["Sc", "1b", 0, 0, 0.5], ["Sc", "1c", 0.5, 0.5, 0], ["Sc", "1d", 0.5, 0.5, 0.5], ["Pt", "4i", 0, 0.5, 0.2658]]}}, "notes_on_the_results": {"notes": ["Another structure of this formula, one built by analogy with a form of LiSc₃Pt₄, in space group P4/mmm too but with its atoms arranged differently, lies 47 meV per atom below the crystal. That structure has a formation energy of −1.243 eV per atom and 18.6 Å³ per atom, and is listed with 8 atoms in its primitive cell. On its own mesh of k-points, that structure's gap is zero in r²SCAN.", "The ScPt in the mixture lies 15 meV per atom below a measured form, which is in space group Pm-3m (COD 1523662).", "No lower state came from starting with parallel or opposed spins."]}, "run_times": {"relaxation_and_ground_state": ["The learned potential PET-MAD, first guess at the structure, which DFT may not use (8 atoms): 13 s on 4 vCPUs (AMD EPYC).", "Our DFT code, r²SCAN single point, 10 runs: from 7 s (8 atoms, 256 k-points, light settings) to 61 s (16 atoms, 128 k-points, spin-polarised, light settings) on 4 vCPUs (Intel Xeon), summing to 3.3 min.", "Our DFT code, r²SCAN single point, 2 runs (16 atoms, spin-polarised, light settings): 11 s (128 k-points) and 12 s (108 k-points) on 16 vCPUs.", "Our DFT code, r²SCAN relaxation (8 atoms, 256 k-points, 4 steps): 20 s on 4 vCPUs (Intel Xeon).", "Our DFT code, r²SCAN single point with band energies (8 atoms, 294 k-points, bands at 157 k-points): 11 s on 4 vCPUs (AMD EPYC).", "Our DFT code, r²SCAN single point with density of states (8 atoms, 108 k-points, 864-point k-mesh for the density of states): 8 s on 4 vCPUs (AMD EPYC).", "Our DFT code, r²SCAN+SOC single point with density of states (8 atoms, 108 k-points, 864-point k-mesh for the density of states): 14 s on 16 vCPUs (Intel Xeon).", "Together these used 26 vCPU-minutes."]}}